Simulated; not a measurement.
{"formula": "Ag2AuSbS4", "space_group": "Pmn2_1", "property": "spin–orbit splittings at the band edges", "method": {"name": "r²SCAN with spin–orbit coupling", "program": "dft", "known_error": "In our tests on 11 semiconductors with no atom heavier than tellurium, r²SCAN's split-off energies were typically 5% under the measured ones (in Carrier and Wei, arXiv:cond-mat/0403409), while its gaps are usually too narrow, and its spin splittings have had only one test against measurement (Sakano et al., arXiv:1205.3005)."}, "notes": ["The bands, and so the gap, were made self-consistent with spin–orbit coupling, with no atom moved.", "Coordinates of k are in the reciprocal axes of the conventional cell.", "The remaining notes are on the crystal's structure and ground state.", "r²SCAN puts Cu's and Ag's filled d levels too high, so such a compound's gap is typically 0.6 to 1.1 eV too narrow, and can close."], "caution": "Some of these results are doubtful; see the notes after them.", "values": {"r²SCAN_gap_without_the_coupling_eV": 0.85, "r²SCAN_gap_with_the_coupling_eV": 0.85, "valence_top_at": "near k = (0, 0.46, 0.4)", "conduction_bottom_at": "Γ", "valence_spin_splitting_meV": 4, "conduction_spin_splitting_meV": 0, "conduction_spin_splitting_coefficient_α_eV_Å": 0.28}, "structure": {"cell": {"a": 7.92, "b": 7.281, "c": 6.639}, "sites": [["Ag", "4b", 0.2748, 0.2136, 0], ["Au", "2a", 0, 0.794, -0.0907], ["Sb", "2a", 0, 0.3299, 0.5019], ["S", "2a", 0, 0.3578, 0.8514], ["S", "2a", 0, 0.6056, 0.3158], ["S", "4b", 0.2189, 0.13, 0.3688]], "relaxed_in": "r²SCAN", "starting_structure": "a calculated one from the Alexandria database"}, "ground_state": {"method": "r²SCAN", "program": "dft", "energy_above_hull_meV_per_atom": 85, "magnetic_order": "none"}, "notes_on_the_results": {"notes": ["r²SCAN's gap with the coupling, 0.85 eV, is well under HSE06's with spin–orbit coupling, 1.49, which can make the spin splittings many times too large.", "Without the coupling, neither edge is a threefold level that lies clear of the other bands, so no split-off energy is given.", "Spins at the valence edge: the band's two branches lie 3.9 meV apart. The edge lies 0.105 Å⁻¹ from the zone-boundary point k = (0, 0.5, 0.5), where time reversal makes them meet, and 28 meV higher than the band there. That is more than the splitting, so the edge has been moved by something else, and no linear coefficient describes it.", "Spins at the conduction edge: the band's two branches lie within 1 meV of each other. Near Γ they part by 2αk, with a linear coefficient α of 0.28 eV Å along [1 0 0] and next to nothing across it. The spins keep mostly to one axis, along [0 1 0]. Their component along it makes up 99% of their squared length, with each direction of k weighted by its splitting squared. Rashba's pattern makes up 41% of the spins' squared length, with the same weights.", "The remaining notes are on the crystal's structure and ground state.", "The crystal's relaxation moved far from the starting structure."]}, "run_times": {"this_property": ["r²SCAN+SOC single point with band energies (16 atoms, 48 k-points, with a search for the band edges over many further k-points): 1.9 min on 16 vCPUs (AMD EPYC)."]}}